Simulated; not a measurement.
{"formula": "Bi4V2O11", "space_group": "P-1", "property": "point defect", "of": {"defect": "Pb on Bi's site", "site": ["Bi", "2i", 0.2617, 0.085, 0.346]}, "method": {"name": "r²SCAN supercell at one k-point, searched from several starting structures in PBEsol, relaxed in VASP, given its energies by single points in our DFT code, corrected for its size, and set against HSE06's band edges", "program": "VASP 6.6.1 for the supercells' structures, with our DFT code for their energies, our DFT code for the band edges and the permittivity, and pydefect 0.10.1 for the correction", "known_error": "Twenty-four acceptors' levels were 0.26 eV from measured ones on average, and mostly too deep; formation energies were 0.5 eV off for Schottky and Frenkel pairs, nearly all in halides, and a like calculation of neutral oxygen vacancies was 0.8 eV off. All those tests but the oxygen vacancies' had VASP's energies for the supercells, and not our DFT code's. The cells weren't relaxed again in our DFT code, which would usually change the energies only slightly. A capture's relaxation and emission peak are more sensitive to that."}, "notes": ["Spin–orbit coupling is left out, and could move a level in the 6p shell of Pb by half an eV or more, though hardly one in its 6s shell.", "Only the nearest neighbours are listed, so longer bonds may be left out. In such a compound of Bi and V, HSE06's gap may be too wide as well as too narrow, and the levels' depths err with it. The edges' error also passes into the formation energies of charged states, and of those with a shallow or localised carrier."], "caution": "The crystal's structure or ground state is in some doubt; see the notes after the results.", "values": {"host_band_gap_eV": 3.3, "stable_charges": [1, -1], "transition_levels": [{"charges": "+1/-1", "above_valence_band_eV": 1.16, "below_conduction_band_eV": 2.15}], "formation_energy_with_fermi_level_at_valence_band_top_eV": {"+1": 0.48, "0": 1.94, "-1": 2.79}, "formation_energy_with_fermi_level_in_mid_gap_eV": 1.14, "growth_for_these_energies": {"favours_the_defect": "most", "chemical_potentials_from_elements_at_0_K_eV": {"Pb": -2.32, "Bi": -1.6}, "in_equilibrium_with": ["O₂ gas at 1000 K and 1 bar", "solid BiVO₄ from the Materials Project", "solid Bi₂₄V₂O₄₁ from the Materials Project", "solid PbBi₆V₄O₂₀ from the Materials Project"]}, "capture_of_a_carrier": {"charge_before": 0, "captures": "electron", "zero_phonon_line_eV": 2.45, "relaxation_energy_eV": 0.93, "mean_phonon_energy_meV": 53, "huang_rhys_factor": 17.5, "classical_barrier_to_nonradiative_capture_eV": 0.61, "emission_peak_if_radiative_eV": 1.51, "emission_width_at_300_K_eV": 0.6}}, "structure": {"cell": {"a": 5.675, "b": 5.665, "c": 8.167, "alpha": 72.41, "beta": 86.84, "gamma": 85.68}, "sites": [["Bi", "2i", 0.2508, 0.4685, 0.6642], ["Bi", "2i", 0.2617, 0.085, 0.346], ["V", "2i", 0.2283, 0.7528, 0.0264], ["O", "1a", 0, 0, 0], ["O", "2i", 0.0168, 0.7629, 0.4939], ["O", "2i", 0.1142, 0.4876, 0.1516], ["O", "2i", 0.3386, 0.7291, 0.8324], ["O", "2i", 0.4376, 0.8053, 0.1438], ["O", "2i", 0.4877, 0.2574, 0.4879]], "relaxed_in": "r²SCAN", "starting_structure": "a calculated one from the Alexandria database"}, "ground_state": {"method": "r²SCAN", "program": "our DFT code", "energy_above_hull_meV_per_atom": 11, "magnetic_order": "none"}, "notes_on_the_results": {"notes": ["Charges from +1 to −1 were calculated, in a supercell of 68 atoms whose images lie 10.1 Å apart. There, at one mean-value k-point, away from Γ, VASP relaxed ten defect structures with PBEsol, and then, with r²SCAN, the best at each charge that the defect held. A relaxation stops, often at its first step in the second functional, once it is predicted to gain under 4 meV more in the first or 8 meV in the second, and that gain is counted. One that runs out of steps may have up to 50 meV left. The size correction (after Kumagai and Oba) uses a static permittivity of 26 to 53 by axis. Of two sites it is on the one that is lowest at a charge of −1, by 0.02 eV in PBEsol. Its other charges were started only there, and on another site its levels may differ.", "Aligned by the mean electrostatic potential, HSE06's valence-band top lies 0.46 eV below r²SCAN's, and its conduction-band bottom 0.39 eV above r²SCAN's, whose gap is 2.45 eV with the supercell's settings. These values leave out spin–orbit coupling, which narrows the ground state's gap by 0.08 eV. Unless it is said below, a deep level stays put while those edges move, so its depth changes by that edge's shift.", "The formation energies and levels are from single points in our DFT code with r²SCAN, at the same k-point, on the structures that VASP relaxed: the perfect cell's and the defect's at charges of +1, 0 and −1, and also as the trapped hole distorts it. The elements' energies are our DFT code's too, as the chemical potentials are. The structures, the spins, the orbitals that decide which states count and the relaxation that follows a capture are VASP's. So are r²SCAN's own gap and band edges above, and the energy by which the perfect crystal traps a carrier, which therefore compares only roughly with the energies here.", "The level (+1/−1) takes more than one electron at once (negative U), and there the charge 0 lies 0.30 eV higher.", "At a charge of −1, it has 7 O at 2.41 to 2.71 Å, where Bi had 7 O at 2.23 to 2.73 Å. At a charge of +1, it has 6 O at 2.18 to 2.30 Å, where Bi had 6 O at 2.23 to 2.72 Å.", "A known phase that wasn't calculated might rule that growth out.", "At a charge of 0 the defect can capture an electron from the conduction-band bottom, which frees 2.45 eV. The atoms then move, by 4.0 amu^½ Å in mass-weighted distance, and give 0.93 eV to phonons, so the emission peaks at 1.51 eV. Of that relaxation, 0.31 eV is the correction for the cell's size, mostly for the ions' polarisation beyond it. The motion and its forces are only those within the cell. By the forces that set off that motion, the phonons' mean energy is 53 meV, and so the Huang–Rhys factor is 18. That makes the band 0.53 eV wide at half its height in the cold, and 0.60 eV at 300 K. The two states' parabolas cross 0.61 eV up, which is the classical barrier to capture without light. Any error in HSE06's gap passes into these energies. This capture is at the level (0/−1), 0.85 eV above the valence-band top and 2.45 eV below the conduction-band bottom. That isn't among the levels above, since the state at a charge of 0 misses being stable by 0.30 eV where it comes nearest. In that state, with one unpaired electron and 43% of the atoms' spin on one Pb and one O, it has 7 O at 2.28 to 2.67 Å, where Bi had 7 O at 2.23 to 2.73 Å. Stiff modes rule the phonons' mean energy, so the Huang–Rhys factor is a lower bound. The electron is taken from its band's edge, though by this method it first traps itself in this crystal, by 0.38 eV, which would lower the zero-phonon line by as much. In our tests in GaN, this method's emission peaks were 0.15 to 0.9 eV too low.", "O₂ is taken as no richer than at 1000 K and 1 bar, and all else is at 0 K. With the Fermi level less than 0.51 eV below the conduction-band bottom its energy is below zero, so it would form until it had pushed the Fermi level back.", "The remaining notes are on the crystal's structure and ground state.", "Such an estimate is often off by about 10 meV per atom. The estimate rests on a structure that a learned potential relaxed, and DFT didn't.", "Another structure of this formula, one from the Materials Project in space group P2_1/c, lies 5 meV per atom below the crystal.", "Without spin–orbit coupling, a wide gap in r²SCAN of an oxide of Bi is typically within about 10% of the measured edge of absorption."]}, "run_times": {"this_property": ["Our DFT code, r²SCAN single point (17 atoms, 48 k-points): 12 s on 4 vCPUs (AMD EPYC).", "Our DFT code, HSE06 single point with band energies (17 atoms, 48 k-points, bands at 2 k-points): 2.3 min on 16 vCPUs (AMD EPYC).", "Our DFT code, r²SCAN single point with band energies (17 atoms, 80 k-points, bands at 4 k-points): 10 s on 16 vCPUs (AMD EPYC).", "Our DFT code, r²SCAN DFPT Γ-point phonons, permittivity and Born charges with their ground state (17 atoms, 72 k-points, further k-points of its own for the field's response): 67 s on 16 vCPUs (AMD EPYC).", "Our DFT code, r²SCAN DFPT Γ-point phonons with their ground state (17 atoms, 280 k-points): 4.5 min on 16 vCPUs (AMD EPYC).", "pydefect, finite-size charge corrections, 19 runs: 2 to 4 s each on 4 vCPUs (AMD EPYC), summing to 47 s.", "Our DFT code, r²SCAN single point, 5 runs (68 atoms, 1 k-point): from 52 s (charged cell) to 2.9 min (spin-polarised) on 4 vCPUs (Intel Xeon), summing to 7.4 min.", "Our DFT code, r²SCAN single point with band energies (17 atoms, 80 k-points, bands at 14 k-points): 30 s on 4 vCPUs (Intel Xeon).", "Its runs, timed or not, include those on the perfect crystal, and any on an element, but not those behind its hull of competing phases."]}}